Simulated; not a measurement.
{"formula": "ZnO", "space_group": "P6_3mc", "property": "the elastic constants, and the bulk, shear and Young's moduli", "method": {"name": "small strains, starting from the crystal as relaxed in RPBE", "program": "our DFT code", "run_in": "RPBE", "as_run": ["Our DFT code strained the relaxed crystal, in RPBE."], "in_general": "The cell is strained slightly along each independent direction, its atoms are relaxed, and the elastic constants are read from the stresses, in the ground state's own method and magnetic order. The moduli are Hill's means for a dense polycrystal at 0 K. They say how a perfect crystal gives at first, and nothing of when it yields or breaks. Our DFT code, VASP or ABINIT gives the forces and stresses, and our own scripts fit the constants to them. Outside our DFT code they also relax the atoms, and they correct VASP's stress for its cutoff."}, "notes": ["Our DFT code strained the relaxed crystal, in RPBE."], "values": {"bulk_modulus_in_GPa": 116, "shear_modulus_in_GPa": 42, "Young's_modulus_in_GPa": 112}, "structure": {"cell": {"a": 3.318, "c": 5.353}, "sites": [["Zn", "2b", "1/3", "2/3", 0], ["O", "2b", "1/3", "2/3", 0.3793]], "relaxed_in": "RPBE", "starting_structure": "a measured one from the Crystallography Open Database"}, "notes_on_the_results": {"notes": ["Elastic constants in GPa (atoms relaxed under strains of about 1%, x along a and y in the plane of a and b): C₁₁ = 176, C₁₂ = 93.8, C₁₃ = 80.2, C₃₃ = 186, C₄₄ = 37.2.", "A polycrystal, by Hill's mean: bulk modulus 116 GPa, shear modulus 41.7 GPa, Young's modulus 112 GPa, Poisson's ratio 0.34."]}, "run_times": {"this_calculation": ["Our DFT code, RPBE relaxation in a fixed cell for the elastic constants, 4 runs (4 atoms, 1,176 k-points): from 12 s to 1.8 min (both of those: 3 steps) on 4 vCPUs (Intel Xeon), summing to 4.4 min."]}}